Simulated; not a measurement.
{"formula": "Rb3ScF6", "space_group": "Fm-3m", "property": "electric field gradients and quadrupole couplings", "method": {"name": "r²SCAN", "program": "dft", "known_error": "In our tests on 74 crystals, 83 quadrupole couplings of various elements lay typically 10% from the measured ones, and within 25% four times in five, though small ones can be far off."}, "notes": ["The gradients are for atoms at rest. Vzz is the tensor's principal value of largest size. A site's number counts its element's sites in the structure's order.", "The remaining notes are on the crystal's structure and ground state.", "The gap of a halide in r²SCAN is typically 25 to 35% too narrow, by our tests."], "structure": {"cell": {"a": 9.254}, "sites": [["Rb", "4a", 0, 0, 0], ["Rb", "8c", 0.25, 0.25, 0.25], ["Sc", "4b", 0.5, 0.5, 0.5], ["F", "24e", 0.2828, 0, 0]], "relaxed_in": "r²SCAN", "starting_structure": "a calculated one from the Open Quantum Materials Database"}, "values": {"sites": {"Rb1": {"Vzz_1e21_V_per_m2": 0.0}, "Rb2": {"Vzz_1e21_V_per_m2": 0.0}, "Sc": {"Vzz_1e21_V_per_m2": 0.0}, "F": {"Vzz_1e21_V_per_m2": 0.7, "asymmetry": 0.0, "Vzz_axis": "along ⟨100⟩ (towards a neighbouring Sc)"}}}, "ground_state": {"method": "r²SCAN", "program": "dft", "energy_above_hull_meV_per_atom": 30, "magnetic_order": "none"}, "notes_on_the_results": {"notes": ["Among the atoms of F, Vzz lies along 3 different directions.", "By Löwdin's projections, F's p orbital along the axis of Vzz holds 1.88 electrons, and the two across it 1.92 each on average. These counts move charge from anions to cations, so they compare only between sites with like neighbours, and to about 0.03 electron. In our tests an imbalance of under 0.2 electron followed the gradient poorly.", "The remaining notes are on the crystal's structure and ground state.", "The crystal lies 30 meV per atom above another structure of this formula, one built by analogy with a form of Na₃ScF₆, in space group P2_1/c."]}, "run_times": {"this_property": ["r²SCAN single point with electric field gradients (10 atoms, 6×6×6 k-mesh): 5 s on 4 vCPUs (AMD EPYC).", "r²SCAN single point (10 atoms, 6×6×6 k-mesh): 14 s on 4 vCPUs (Intel Xeon).", "Together these used 76 vCPU-seconds."]}}